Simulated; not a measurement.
{"formula": "LaRhGeO", "space_group": "P4/nmm", "property": "optical response and colour of a metal", "method": {"name": "r²SCAN", "program": "dft", "known_error": "In our tests on 21 metals, its reflectance near 633 nm missed the measured one by 4 percentage points in the median, but by 19 to 28 in copper, TiN and AuAl₂, and in an earlier test by 38 in VN."}, "notes": ["The spectrum is that of independent particles, without local fields or spin–orbit coupling. The free electrons' damping isn't calculated, but taken as 0.1 eV. The transitions between bands are smeared by 0.1 eV, and their lifetimes, which would smooth peaks and dips, are left out.", "A reflectance is a flat surface's at normal incidence, and the colour is that of its mirror reflection in daylight. They and ε are means over polarisations. The film is free-standing and has that mean ε, and the sunlight is AM1.5G. The sphere is far smaller than the wavelength, and a value for a range is a mean over photon energy.", "r²SCAN misplaces the f levels of La, so the transitions from or to them are unreliable.", "The lowest plasmon is taken as the first energy at which ε₁ rises through zero with an ε₂ under 2, or under 5 if that zero is sharp. The strongest peak of energy loss can lie far higher."], "structure": {"origin_choice": 2, "cell": {"a": 4.123, "c": 8.711}, "sites": [["La", "2c", 0.25, 0.25, 0.3628], ["Rh", "2a", 0.75, 0.25, 0], ["Ge", "2c", 0.25, 0.25, 0.8525], ["O", "2b", 0.75, 0.25, 0.5]], "relaxed_in": "r²SCAN", "starting_structure": "a calculated one, made by putting other elements into a structure from the Materials Project or the Crystallography Open Database and relaxing it with the learned potential PET-OMat"}, "values": {"unscreened_plasma_energy_of_free_electrons_eV": 2.63, "least_unscreened_plasma_energy_over_polarisations_eV": 1.0, "polarisation_of_plasmon_and_onset": "across c", "lowest_plasmon_eV": 0.72, "interband_onset_eV": null, "width_of_clear_window_above_plasmon_eV": 0.11, "reflectance_percent": {"450 nm": 39, "550 nm": 50, "633 nm": 46, "650 nm": 46}, "permittivity_at_633_nm": {"ε1": 7.4, "ε2": 16}, "interband_ε2": {"0.5 eV": 0.62, "0.75 eV": 0.17, "1 eV": 4.9, "1.25 eV": 11, "1.5 eV": 12, "2 eV": 15, "3 eV": 8.2, "5 eV": 5.1}, "colour_CIELAB": {"L*": 74, "a*": -5, "b*": 8, "C*": 9}, "sunlight_absorbed_by_an_opaque_piece_percent": 58, "daylight_through_a_10_nm_film_percent": 29, "width_of_hyperbolic_range_eV": 0.27, "absorption_of_a_small_sphere_in_water_um2_per_um3": {"400 to 700 nm": 17, "700 to 1350 nm": 3.5}, "mean_interband_ε2_from_800_to_2500_nm": 5.9}, "ground_state": {"method": "r²SCAN", "program": "dft", "energy_above_hull_meV_per_atom": 0, "magnetic_order": "none"}, "notes_on_the_results": {"notes": ["The free electrons' plasma energy is 2.63 eV (3.1 across c and 1.0 along c). The plasmon is given for light polarised across c, where the crystal conducts best. With the transitions between bands, the lowest plasmon lies at 0.72 eV, where that polarisation's ε₁ rises through zero and ε₂, with the free electrons' part, is 2.7. With such a loss a zero counts only if its width is under a fifth of its energy, and this one's width is 0.07 eV, which depends on the assumed damping. By axis, the lowest plasmons are: 0.72 eV across c and 7.19 eV (a zero at 0.32 eV is too damped) along c.", "Up to 8 eV, the mean ε₂ of the transitions between bands has a local peak of 18 at 2.2 eV. For light polarised across c, the ε₂ of the transitions between bands is already over 1 at 0.3 eV, the lowest energy that is looked at, so no onset is given. But it falls under 1 higher up. Counting only energies below 5 eV, it stays there longest from 0.47 eV, and that stretch ends at 0.84 eV. It stays under 1 from the plasmon up to 0.84 eV, which is a clear window of 0.11 eV.", "At 633 nm, by axis, ε is 4.0 + 20i across c and 14 + 8.5i along c. Depending on the polarisation, it reflects 50% across c and 38% along c, a contrast of 12 points.", "Between 0.5 and 5 eV, a small sphere of it in water absorbs with its most prominent peak at 0.68 eV, where its cross-section for each volume is 15 μm² per μm³ and ε is −3.3 + 3.2i for the polarisation that absorbs most. By 5 eV that cross-section has risen further, to 40. The sphere's plasmon needs ε₁ near −3.5 and a small ε₂.", "From 0.41 eV to 0.68 eV the crystal is hyperbolic: ε₁ is negative for one polarisation and positive for another, and in both larger in size than ε₂. The loss matters least at 0.48 eV, where ε is −29 + 9.3i across c and 5.6 + 1.7i along c. Its lower end is set by the positive ε₁, and just beyond it ε is 3.3 + 3.3i along c. Its upper end is set by the negative ε₁, and just beyond it ε is −2.5 + 3.0i across c."]}, "run_times": {"this_property": ["r²SCAN single point with independent-particle optics (8 atoms, 384 k-points, 192-point k-mesh for the optics, 128 bands, k·p interpolation between the k-points): 67 s on 4 vCPUs (AMD EPYC)."]}}